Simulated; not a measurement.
{"property": "charge levels of a point defect", "host": "wurtzite AlN", "formula": "AlN", "space_group": "P6_3mc", "defect": "Ga on a site of Al", "symbol": "Ga_Al", "method": "The defects' values and the gaps are calculated by DFT, and not measured. The main ones are the hybrid HSE06's, with PBE0's and r²SCAN's beside them where those were obtained. The program is the DFT code, a plane-wave PAW code, at 420 eV, with one mean-value k-point in each supercell. In every functional the cell is held at r²SCAN's lattice, and the host's sites and the distances between them are r²SCAN's. At each charge r²SCAN relaxed many starts in the small cell (sites, bonds made or broken, spins and random moves), and the best of those in the main cell. HSE06 then relaxed the best few at the charges that might be stable, with further starts where a carrier might settle on one atom. PBE0, whose gap is wider, relaxed HSE06's lowest states again. Charged cells have Kumagai and Oba's correction (Phys. Rev. B 89, 195205), by our own code, with the static permittivity. Band edges are the perfect crystal's in the same functional, a hybrid's from a coarse mesh plus r²SCAN's change to a fine one, and they aren't shifted to the measured gap. As a check of the size, r²SCAN's lowest structures were relaxed again in the large cell. There is no spin–orbit coupling, dispersion term or vibrational energy. Each run's spin is collinear and fixed. Open shells with no net spin were tried only on dangling bonds in a covalent crystal, or where some moments had turned over by themselves. Holes on separate anions were mostly tried only with parallel spins, so their net spin is undecided.", "known_error": "Against 60 measured levels of pairs, most of them in Si and none a deep one in an oxide, this method's HSE06 missed by 0.09 eV on average and by at most 0.42, so close levels or spins may be in the wrong order, and 14 of the 60 came out metastable or at or beyond a band's edge. Against 18 measured binding energies HSE06 missed by 0.21 eV on average and by at most 0.74, nearly always binding too strongly. Other functionals' values weren't checked against measurements. Levels in wide-gap oxides and nitrides are probably less sure, since they move with the share of exact exchange. The large cell moved about 95% of r²SCAN's levels and bindings by 0.09 eV or less, though it tends to move a layered host's further. Searching 61 defects again, with three times the random moves, found a lower state in HSE06 for 5 of them, by 0.2 to 0.5 eV, and at 7 of 183 stable charges.", "definitions": "Each charge has the lowest sites, shape and spin that were found for it, so a level may join states on unlike sites. Levels are thermodynamic. Stable charges, structures and unlabelled values are HSE06's. A level at or just beyond an edge is of a localised state, and may lie inside the real gap, above all where HSE06's is too narrow. Another functional's values are for the same charges, from its own valence band, and may lie outside its own gap. They're left out where no such state was obtained in it, or its lowest isn't counted. A state isn't counted if a carrier has over 30% of its weight spread on the far half of the atoms, so shallow, hydrogen-like levels are missing, and such a donor or acceptor shows as charged across the gap. Nor is one in which the host breaks down at an extreme charge, by joining its anions with more holes than the parts bring or by further atoms leaving their sites, though most that have a milder charge's shape do count, as do most pairs with v_O at +2. Such states weren't searched in full. A state's energy is its cell's less the perfect cell's, with its electrons exchanged at the valence band's top and no reservoir for its atoms. Its nearest atoms are in Å from its middle. An atom's moment is the spin in its share of the cell, which can be a neighbour's dangling bond's. A small v is a vacancy.", "notes_with_values_in_HSE06_unless_they_name_another_method": [], "band_gap_eV": {"HSE06": 5.6, "PBE0": 6.32, "r2SCAN": 4.88}, "stable_charges_in_HSE06": [0], "charge_transition_levels": [], "states": [{"method": "HSE06", "charge": 0, "stable_for_fermi_levels_eV": [0.0, 5.6], "net_spin_μB": 0, "structure": "One Ga lies on a 4-fold site of Al, with 4 N at 1.94 to 1.95 Å.", "energy_eV": {"HSE06": -3243.668}, "of_which_Kumagai_Oba_correction_eV": 0, "nearest_atoms": ["Ga 0.00 0.00 0.00", "N -1.59 -0.92 -0.61", "N 1.59 -0.92 -0.61", "N 0.00 1.84 -0.61", "N 0.00 0.00 1.95"]}, {"method": "HSE06", "charge": -1, "stable_for_fermi_levels_eV": null, "net_spin_μB": 1, "structure": "One Ga lies on a 4-fold site of Al, with 4 N at 1.98 to 2.06 Å. Its largest moments, in μB, are 0.20 on Ga.", "energy_eV": {"HSE06": -3237.351}, "of_which_Kumagai_Oba_correction_eV": 0.152}, {"method": "HSE06", "charge": -2, "stable_for_fermi_levels_eV": null, "net_spin_μB": 0, "structure": "One Ga lies on a 4-fold site of Al, with 3 N at 2.08 to 2.09 Å. Of the host's other atoms, these have drawn together: Al–N from 3.08 to 1.93 Å.", "energy_eV": {"HSE06": -3231.586}, "of_which_Kumagai_Oba_correction_eV": 0.694}], "search": {"charges_tried": [-2, -1, 0, 1, 2], "r2SCAN_relaxations_in_the_small_cell": 224, "r2SCAN_relaxations_in_the_main_cell": 17, "HSE06_relaxations": 6}, "host_crystal": {"lattice": "relaxed in r²SCAN", "primitive_cell_Å": ["3.1066 0.0000 0.0000", "-1.5533 2.6904 0.0000", "0.0000 0.0000 4.9785"], "atoms_Å": ["Al 0.0000 1.7936 0.0010", "Al 1.5533 0.8968 2.4902", "N 0.0000 1.7936 1.9008", "N 1.5533 0.8968 4.3900"], "static_permittivity_in_r2SCAN_xx_yy_zz": [7.7, 7.7, 9.1], "supercells": {"small": {"atoms": 72, "nearest_image_Å": 9.6}, "main": {"atoms": 160, "nearest_image_Å": 12.4, "matrix": [[-4, 0, 0], [1, -2, 2], [2, 5, 0]], "k_point": [0.188, 0.145, 0.25]}, "large": {"atoms": 320, "nearest_image_Å": 15.9}}}, "run_times": ["search of many r²SCAN relaxations, four at a time, in the small cell, 5 runs (72 atoms): 278 to 667 s each on 16 vCPUs (AMD EPYC).", "r²SCAN relaxation, in the main cell, 18 runs: 26 to 138 s each on 8 vCPUs (AMD EPYC).", "HSE06 band edges, in the primitive cell (4 atoms): 8 s on 32 vCPUs (AMD EPYC).", "r²SCAN band edges, in the primitive cell, 2 runs (4 atoms): 6 to 10 s each on 32 vCPUs (AMD EPYC).", "HSE06 relaxation, in the main cell, 7 runs: 5 to 15 s each on one H100.", "r²SCAN relaxation, in the large cell: 29 s on 32 vCPUs (AMD EPYC).", "r²SCAN relaxation, in the large cell, 3 runs: 5 to 9 s each on one H100.", "PBE0 relaxation, in the main cell, 4 runs: 4 to 6 s each on one H100.", "PBE0 band edges, in the primitive cell (4 atoms): 9 s on 32 vCPUs (AMD EPYC)."]}